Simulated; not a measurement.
{"formula": "VCu3Au12", "space_group": "P4/mmm", "property": "electric field gradients and quadrupole couplings", "method": {"name": "r²SCAN", "program": "dft", "known_error": "These runs use the DFT code's usual PAW data, as the ground state did."}, "notes": ["The gradients are for atoms at rest. Vzz is the tensor's principal value of largest size. A coupling is the size of eQVzz/h, for the isotope's tabulated quadrupole moment Q (Stone, IAEA, INDC(NDS)-0833, 2021). A site's number counts its element's sites in the structure's order.", "Spin–orbit coupling is left out, which can move the gradients at and beside Au. In our tests it moved some heavy elements' by next to nothing, and Bi's in Bi₂Se₃ by over half.", "The gradients are those of the magnetic state, whose order, uneven filling of the orbitals or slight distortion can give a site a gradient or an asymmetry that the structure's symmetry forbids. Where it makes a site's atoms differ, the largest is given. An NQR line leaves out the hyperfine field of that order, which would split it.", "The remaining notes are on the crystal's structure and ground state.", "r²SCAN can give a metal moments that are too large, or that the real one lacks, and can choose the wrong order."], "caution": "Some of these results are doubtful; see the notes after them.", "structure": {"cell": {"a": 4.044, "c": 16.008}, "sites": [["V", "1a", 0, 0, 0], ["Cu", "1b", 0, 0, 0.5], ["Cu", "2g", 0, 0, 0.2539], ["Au", "1c", 0.5, 0.5, 0], ["Au", "1d", 0.5, 0.5, 0.5], ["Au", "2h", 0.5, 0.5, 0.2524], ["Au", "4i", 0, 0.5, 0.1278], ["Au", "4i", 0, 0.5, 0.3763]], "relaxed_in": "r²SCAN", "starting_structure": "a calculated one from the Alexandria database"}, "values": {"sites": {"V": {"Vzz_1e21_V_per_m2": 2.37, "asymmetry": 0.0, "isotope": "51V", "quadrupole_coupling_size_MHz": 2.98, "highest_NQR_line_MHz": 0.639}, "Cu1": {"Vzz_1e21_V_per_m2": null}, "Cu2": {"Vzz_1e21_V_per_m2": null}, "Au1": {"Vzz_1e21_V_per_m2": -1.69, "asymmetry": 0.0, "Vzz_axis": "along c", "isotope": "197Au", "quadrupole_coupling_size_MHz": 22.3, "highest_NQR_line_MHz": 11.2}, "Au2": {"Vzz_1e21_V_per_m2": -4.54, "asymmetry": 0.0, "Vzz_axis": "along c", "isotope": "197Au", "quadrupole_coupling_size_MHz": 60.0, "highest_NQR_line_MHz": 30.0}, "Au3": {"Vzz_1e21_V_per_m2": -3.68, "asymmetry": 0.0, "Vzz_axis": "along c", "isotope": "197Au", "quadrupole_coupling_size_MHz": 48.7, "highest_NQR_line_MHz": 24.3}, "Au4": {"Vzz_1e21_V_per_m2": -4.58, "asymmetry": 0.37, "Vzz_axis": "at right angles to c", "isotope": "197Au", "quadrupole_coupling_size_MHz": 60.6, "highest_NQR_line_MHz": 31.0}, "Au5": {"Vzz_1e21_V_per_m2": -5.22, "asymmetry": 0.01, "Vzz_axis": "at right angles to c", "isotope": "197Au", "quadrupole_coupling_size_MHz": 69.1, "highest_NQR_line_MHz": 34.5}}}, "ground_state": {"method": "r²SCAN", "program": "dft", "energy_above_hull_meV_per_atom": 42, "magnetic_order": "antiferromagnetic"}, "notes_on_the_results": {"notes": ["In 10²¹ V/m², Vzz comes out as +0.08 (asymmetry 0.00) at Cu1 and +0.32 (asymmetry 0.00) at Cu2. That isn't given as a value, since it changes much with the k-points.", "At Au3, a coarser mesh of k-points changes the gradient by 10%.", "At Au5, a coarser mesh of k-points changes the gradient by 5%.", "By Löwdin's projections in the DFT code, Au2's d orbitals hold 9.76 electrons, and dxy + dx²−y² − (dxz + dyz)/2 − dz² is +0.01, with z along the axis of Vzz; Au4's d orbitals hold 9.73 electrons, and dxy + dx²−y² − (dxz + dyz)/2 − dz² is 0.00, with z along the axis of Vzz; Au5's d orbitals hold 9.76 electrons, and dxy + dx²−y² − (dxz + dyz)/2 − dz² is +0.01, with z along the axis of Vzz. These counts move charge from anions to cations, so they compare only between sites with like neighbours, and to about 0.03 electron. A positive imbalance makes Vzz more positive, but uneven p orbitals, which aren't counted, often outweigh it.", "The gradient at Au1, Au2, Au3, Au4 and Au5 is less sure than the known error says. Those of linear gold(I) were 11 to 38% too small, and those of square-planar gold(III) up to 1.9 mm/s off, most of all where the measured one is near zero.", "At V, a coarser mesh of k-points may change the gradient by up to a quarter, or by 0.04 × 10²¹ V/m² where it is small."]}, "run_times": {"this_property": ["r²SCAN single point with electric field gradients (32 atoms, 243 k-points, spin-polarised): 79 s on 16 vCPUs (AMD EPYC).", "r²SCAN single point with electric field gradients on a coarser k-mesh as a check (32 atoms, 100 k-points, spin-polarised): 2.3 min on 16 vCPUs (Intel Xeon).", "r²SCAN single point (32 atoms, 576 k-points, spin-polarised): 8.8 min on 16 vCPUs (Intel Xeon).", "Together these used 3.3 vCPU-hours."]}}